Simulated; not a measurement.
{"formula": "Y2Pd", "space_group": "Pnma", "property": "surface energy and work function", "of": {"face": "(1 0 0)", "terminations": ["Y, with Pd at 0.70 Å beneath it as cut", "Y, with Y at 0.21 Å beneath it as cut"]}, "method": {"name": "r²SCAN on a slab", "program": "dft", "known_error": "In our r²SCAN tests, work functions were 0.2 eV too low on average and up to 0.7 (37 faces of 16 crystals), and five elements' mean surface energies within 21% of measurement; compounds' are untested."}, "notes": ["The surface stress is rough: in our test on one face of a metal, it went from 0.8 to 1.9 N/m with the mesh and the thickness.", "The cut breaks 16.2 Y–Y (3.45 to 3.54 Å) and 11.6 Y–Pd (2.79 to 3.13 Å) bonds per nm², for the two new faces together.", "The slab's two sides differ, so its energy and stress are their means, and any pair of numbers is in the order of the terminations.", "The slab is bare and stoichiometric. A learned potential (PET-OMat) chose its cut and starting positions, from which r²SCAN relaxed it, with its middle held. A reconstruction may have been missed, and no other thickness was tried."], "caution": "The crystal's structure or ground state is in some doubt; see the notes after the results.", "values": {"mean_surface_energy_J_per_m2": 1.21, "work_function_eV": [2.77, 2.73], "mean_tensile_surface_stress_averaged_over_directions_N_per_m": 1.6, "outer_atoms_move_out_from_slab_middle_A": [{"Y": 0.01}, {"Y": -0.15}]}, "structure": {"cell": {"a": 7.106, "b": 4.921, "c": 8.758}, "sites": [["Y", "4c", 0.0147, 0.25, 0.1689], ["Y", "4c", 0.1428, 0.25, 0.5837], ["Pd", "4c", 0.2408, 0.25, 0.9079]], "relaxed_in": "r²SCAN", "starting_structure": "a calculated one from the Open Quantum Materials Database", "slab": {"atoms": 24, "thickness_A": 14.2, "surface_cell": {"a": 4.92, "b": 8.76, "gamma": 90.0}}}, "ground_state": {"method": "r²SCAN", "program": "dft", "energy_above_hull_meV_per_atom": 5, "magnetic_order": "none"}, "notes_on_the_results": {"notes": ["Another cut of this face gives 1.22 J/m², as the mean of its two sides.", "Another cut of this face gives 1.24 J/m².", "The remaining notes are on the crystal's structure and ground state.", "Learned potentials relaxed some other structures of this formula and put them higher, and DFT didn't calculate them, so one may still be lower."]}, "run_times": {"this_property": ["The learned potential PET-OMat, first guess at the structure, which DFT may not use (12 atoms): 9 s on 4 vCPUs (AMD EPYC).", "The learned potential PET-OMat, screening and relaxations of candidate slabs, 3 runs (at most 112 atoms): from 42 s (1 face) to 4.0 min (13 faces) on 16 vCPUs, summing to 5.4 min.", "r²SCAN relaxation in a fixed cell, 5 runs (cell with vacuum): from 27 s (24 atoms, 40 k-points, 5 steps) to 3.1 min (48 atoms, 20 k-points, 6 steps) on 16 vCPUs, summing to 6.2 min.", "r²SCAN single point, 9 runs: from 20 s (24 atoms, 77 k-points, cell with vacuum) to 2.1 min (48 atoms, 42 k-points, cell with vacuum) on 16 vCPUs, summing to 7.8 min.", "Together these used 5.2 vCPU-hours.", "These runs were for 5 cuts of its faces together."]}}